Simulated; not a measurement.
{"formula": "La4IrCu", "space_group": "P2_1/m", "property": "orbital make-up of the electronic states", "method": {"name": "r²SCAN, with Löwdin's projections of the states", "program": "our DFT code", "known_error": "In our tests on 61 crystals, our DFT code and VASP agreed within 0.05 eV on a centre and 1 point on a share nine times in ten, but another choice of orbitals often changes a share by 10 to 60% of itself, and typically moves a centre by 0.1 eV, or by 0.3 for an early metal's d and 0.7 for a metal's p."}, "notes": ["Our DFT code projects the states on free atoms' orbitals, made orthogonal by Löwdin's method, and our own script averages over energy, so counts and shares are approximate.", "A shell's centre is the mean energy of the middle 80% of its filled states, over all its element's atoms, and its marks are the means around their 10% and 90% points. Its count includes its share of the bonds, so a formally empty shell has one too.", "Energies are from the Fermi level, and states are counted down to −12 eV, or −17 for La 5d. A shell may have gaps between its marks, so its centre is a mean and needn't be a level. Weight in a distant band can pull a mark far out, and the centre too.", "Densities of states are of both spins, and are converged to about 5%, except beside narrow peaks and in dips. Those at the Fermi level are averaged over about 0.1 eV, so beside a steep edge they take in its tail.", "The rest of the states lies in shells that aren't named, such as most elements' outer s, or in no orbital, as between the atoms. Most metals' empty p shells aren't projected on, so their neighbours' counts and shares take in part of that weight.", "The d shell of La is wide enough to take in part of the neighbours' states, so its weight in the filled states and at the Fermi level can be too high.", "The f shell of La is empty in the free atom, so its count is mixed in from other states, and its weight in the filled states and at the Fermi level depends much on the projection.", "These states are calculated without spin–orbit coupling, which would split Ir 5d."], "values": {"filled_shells": {"La 5d": {"electrons_per_atom": 2.3, "centre_eV": -1.59, "lower_mark_eV": -3.5, "upper_mark_eV": -0.2}, "La 4f": {"electrons_per_atom": 0.1, "centre_eV": -1.68, "lower_mark_eV": -3.2, "upper_mark_eV": -0.1}, "Ir 5d": {"electrons_per_atom": 7.9, "centre_eV": -2.72, "lower_mark_eV": -3.3, "upper_mark_eV": -2.2}, "Cu 3d": {"electrons_per_atom": 9.7, "centre_eV": -3.22, "lower_mark_eV": -3.5, "upper_mark_eV": -2.9}}, "states_at_the_fermi_level_per_eV_per_atom": 1.14, "mean_states_per_eV_per_atom_in_ranges_from_the_fermi_level": {"−1.5 to 0 eV": 0.85, "−0.3 to 0 eV": 1.1, "0 to 0.3 eV": 1.01, "0 to 1.5 eV": 1.28}, "shares_at_the_fermi_level_percent": {"La 5d": 73, "La 4f": 7, "Ir 5d": 4, "Cu 3d": 1, "the rest": 14}, "states_at_the_fermi_level_per_eV_per_atom_of_its_element": {"La 5d": 1.25, "La 4f": 0.11, "Ir 5d": 0.3, "Cu 3d": 0.089}}, "structure": {"cell": {"a": 6.558, "b": 7.189, "c": 7.974, "beta": 108.35}, "sites": [["La", "2e", 0.0594, 0.25, 0.3825], ["La", "2e", 0.0607, 0.25, 0.8965], ["La", "4f", 0.492, 0.0034, 0.758], ["Ir", "2e", 0.7349, 0.25, 0.0576], ["Cu", "2e", 0.7154, 0.25, 0.5559]], "relaxed_in": "r²SCAN", "starting_structure": "a calculated one from the Alexandria database"}, "ground_state": {"method": "r²SCAN", "program": "our DFT code", "energy_above_hull_meV_per_atom": 43, "magnetic_order": "none"}, "notes_on_the_results": {"notes": ["Within 1.5 eV of the Fermi level the density of states, per eV and atom and averaged over about 0.1 eV, is highest (2.05) at +1.45 eV. Within 1.5 eV of the Fermi level it is lowest (0.31) at the lower end of that range."]}, "run_times": {"this_property": ["Our DFT code, r²SCAN single point with density of states (12 atoms, 150 k-points, 891-point k-mesh for the density of states): 76 s on 16 vCPUs (AMD EPYC)."]}}